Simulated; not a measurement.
{"formula": "YSnBi", "space_group": "Cmcm", "property": "orbital make-up of the electronic states", "method": {"name": "r²SCAN+rVV10, with Löwdin's projections of the states", "program": "our DFT code", "known_error": "In our tests on 61 crystals, our DFT code and VASP agreed within 0.05 eV on a centre and 1 point on a share nine times in ten, but another choice of orbitals often changes a share by 10 to 60% of itself, and typically moves a centre by 0.1 eV, or by 0.3 for an early metal's d and 0.7 for a metal's p."}, "notes": ["Our DFT code projects the states on free atoms' orbitals, made orthogonal by Löwdin's method, and our own script averages over energy, so counts and shares are approximate.", "A shell's centre is the mean energy of the middle 80% of its filled states, over all its element's atoms, and its marks are the means around their 10% and 90% points. Its count includes its share of the bonds, so a formally empty shell has one too.", "Energies are from the Fermi level, and states are counted down to −17 eV. A shell may have gaps between its marks, so its centre is a mean and needn't be a level. Weight in a distant band can pull a mark far out, and the centre too.", "Densities of states are of both spins, and are converged to about 5%, except beside narrow peaks and in dips. Those at the Fermi level are averaged over about 0.1 eV, so beside a steep edge they take in its tail.", "The rest of the states lies in shells that aren't named, such as most elements' outer s, or in no orbital, as between the atoms. Most metals' empty p shells aren't projected on, so their neighbours' counts and shares take in part of that weight.", "The d shell of Y is wide enough to take in part of the neighbours' states, so its weight in the filled states and at the Fermi level can be too high.", "These states are calculated without spin–orbit coupling, which would split Bi 6p and Sn 5p."], "values": {"filled_shells": {"Y 4d": {"electrons_per_atom": 2.1, "centre_eV": -2.29, "lower_mark_eV": -7.5, "upper_mark_eV": -0.5}, "Sn 5s": {"electrons_per_atom": 1.4, "centre_eV": -7.41, "lower_mark_eV": -9.5, "upper_mark_eV": -3.3}, "Sn 5p": {"electrons_per_atom": 2.8, "centre_eV": -2.62, "lower_mark_eV": -6.2, "upper_mark_eV": -0.9}, "Bi 6s": {"electrons_per_atom": 1.8, "centre_eV": -11.08, "lower_mark_eV": -13.0, "upper_mark_eV": -6.1}, "Bi 6p": {"electrons_per_atom": 3.3, "centre_eV": -2.95, "lower_mark_eV": -6.8, "upper_mark_eV": -0.9}}, "states_at_the_fermi_level_per_eV_per_atom": 0.33, "mean_states_per_eV_per_atom_in_ranges_from_the_fermi_level": {"−1.5 to 0 eV": 0.49, "−0.3 to 0 eV": 0.34, "0 to 0.3 eV": 0.38, "0 to 1.5 eV": 0.41}, "shares_at_the_fermi_level_percent": {"Y 4d": 40, "Bi 6p": 30, "Sn 5p": 20, "Bi 6s": 4, "Sn 5s": 2, "the rest": 3}, "states_at_the_fermi_level_per_eV_per_atom_of_its_element": {"Y 4d": 0.4, "Sn 5s": 0.018, "Sn 5p": 0.2, "Bi 6s": 0.041, "Bi 6p": 0.3}}, "structure": {"cell": {"a": 4.528, "b": 16.796, "c": 4.39}, "sites": [["Y", "4c", 0, 0.1006, 0.25], ["Sn", "4c", 0, 0.4419, 0.25], ["Bi", "4c", 0, 0.7486, 0.25]], "relaxed_in": "r²SCAN+rVV10", "starting_structure": "a calculated one from the Alexandria database"}, "ground_state": {"method": "r²SCAN+rVV10", "program": "our DFT code", "energy_above_hull_meV_per_atom": 62, "magnetic_order": "none"}, "notes_on_the_results": {"notes": ["Within 1.5 eV of the Fermi level the density of states, per eV and atom and averaged over about 0.1 eV, is highest (0.79) at −1.35 eV. Within 1.5 eV of the Fermi level it is lowest (0.29) at +0.45 eV."]}, "run_times": {"this_property": ["Our DFT code, r²SCAN+rVV10 single point with density of states (6 atoms, 8×8×8 k-mesh, 15×15×15 k-mesh for the density of states): 33 s on 16 vCPUs (AMD EPYC)."]}}